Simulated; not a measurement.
{"formula": "BaSc2F8", "space_group": "C2/m", "property": "Raman spectrum", "method": {"name": "harmonic modes at Γ, from force constants, Born charges and Raman tensors by perturbation theory in r²SCAN, with Placzek's formula for a powder's areas at 532 nm and 300 K, off resonance", "program": "The DFT code, with our own scripts for the modes, their symmetries and their areas", "known_error": "In our tests on 40 insulators, half of 110 measured Raman lines were met within 1.4%, and nine in ten within 7%; the line of largest area was the one that is measured strongest in 8 of 10 crystals (whose spectra we took from memory), and no efficiency was set against a measured one."}, "notes": ["Strongest means of largest area. Widths aren't calculated, and a narrow line may stand taller.", "Only a few kinds of bond are examined in naming a mode's motion, so it may also stretch others.", "The remaining notes are on the crystal's structure and ground state.", "The gap of a halide in r²SCAN is typically 25 to 35% too narrow, by our tests."], "values": {"lines_allowed_by_symmetry": 15, "strongest_line_cm-1": 198, "strongest_line_percent_of_area": 23, "strongest_line_efficiency_1e-9_per_cm_per_sr": 24, "total_efficiency_1e-9_per_cm_per_sr": 100, "lines": [{"frequency_cm-1": 110, "symmetry": "Bg", "area_percent_of_strongest": 33, "kinetic_energy_and_motion": "F 98%"}, {"frequency_cm-1": 168, "symmetry": "Bg", "area_percent_of_strongest": "<1", "kinetic_energy_and_motion": "Sc 83%, F 17%"}, {"frequency_cm-1": 198, "symmetry": "Bg", "area_percent_of_strongest": 100, "kinetic_energy_and_motion": "F 93%; stretches Sc–F"}, {"frequency_cm-1": 201, "symmetry": "Ag", "area_percent_of_strongest": 12, "kinetic_energy_and_motion": "F 99%"}, {"frequency_cm-1": 240, "symmetry": "Bg", "area_percent_of_strongest": 3, "kinetic_energy_and_motion": "F 83%, Sc 17%"}, {"frequency_cm-1": 253, "symmetry": "Ag", "area_percent_of_strongest": 21, "kinetic_energy_and_motion": "F 93%"}, {"frequency_cm-1": 291, "symmetry": "Ag", "area_percent_of_strongest": 30, "kinetic_energy_and_motion": "Sc 56%, F 44%; stretches Sc–F"}, {"frequency_cm-1": 338, "symmetry": "Bg", "area_percent_of_strongest": 63, "kinetic_energy_and_motion": "F 92%; stretches Sc–F"}, {"frequency_cm-1": 342, "symmetry": "Bg", "area_percent_of_strongest": 7, "kinetic_energy_and_motion": "F 79%, Sc 21%; stretches Sc–F"}, {"frequency_cm-1": 351, "symmetry": "Ag", "area_percent_of_strongest": 39, "kinetic_energy_and_motion": "F 87%"}, {"frequency_cm-1": 359, "symmetry": "Bg", "area_percent_of_strongest": 24, "kinetic_energy_and_motion": "Sc 58%, F 42%; stretches Sc–F"}, {"frequency_cm-1": 389, "symmetry": "Ag", "area_percent_of_strongest": 6, "kinetic_energy_and_motion": "F 85%, Sc 15%"}, {"frequency_cm-1": 406, "symmetry": "Bg", "area_percent_of_strongest": 33, "kinetic_energy_and_motion": "F 97%; stretches Sc–F"}, {"frequency_cm-1": 466, "symmetry": "Ag", "area_percent_of_strongest": 14, "kinetic_energy_and_motion": "F 93%"}, {"frequency_cm-1": 480, "symmetry": "Ag", "area_percent_of_strongest": 53, "kinetic_energy_and_motion": "F 99%"}], "optical_modes_by_where_symmetry_allows_them": {"Raman": "7Ag + 8Bg", "infrared": "6Au + 9Bu"}, "mean_electronic_permittivity": 2.69}, "structure": {"cell": {"a": 6.61, "b": 10.093, "c": 4.097, "beta": 98.14}, "sites": [["Ba", "2a", 0, 0, 0], ["Sc", "4h", 0, 0.3265, 0.5], ["F", "4g", 0, 0.2697, 0], ["F", "4i", 0.4043, 0, 0.2348], ["F", "8j", 0.1893, 0.1429, 0.5566]], "relaxed_in": "r²SCAN", "starting_structure": "a calculated one from the Alexandria database"}, "ground_state": {"method": "r²SCAN", "program": "dft", "energy_above_hull_meV_per_atom": 16, "magnetic_order": "none"}, "notes_on_the_results": {"notes": ["In the vibration at 198 cm⁻¹, with the largest move of an atom taken as 0.1 Å, the first-order changes of length include −0.09 to +0.09 Å for Sc–F (2.11 to 2.23 Å long, and changing most at 2.23) and −0.04 to +0.04 Å for Ba–F (2.71 to 2.84 Å long, and changing most at 2.84).", "For the three strongest lines, the sites with at least 15% of the kinetic energy are: F3 (73%) and F2 (17%) in the Bg line at 198 cm⁻¹; F2 (42%), F3 (33%) and F1 (18%) in the Bg line at 338 cm⁻¹; F3 (75%) and F2 (24%) in the Ag line at 480 cm⁻¹. An element's sites are numbered in the structure's order.", "A separate calculation of its harmonic spectrum, by frozen waves, found no imaginary mode at its own wavevectors."]}, "run_times": {"this_property": ["r²SCAN DFPT Γ-point phonons, permittivity and Born charges with their ground state (11 atoms, 80 k-points, further k-points of its own for the field's response): 21 s on 16 vCPUs (AMD EPYC).", "r²SCAN DFPT Raman tensors and χ⁽²⁾ with their ground state (11 atoms, 36 k-points, 80-point k-mesh for the density and further k-points of its own for the field's response): 13 s on 16 vCPUs (AMD EPYC).", "Together these used 9.1 vCPU-minutes."]}}